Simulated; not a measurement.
{"formula": "ZrNCl", "space_group": "R-3m", "property": "lattice thermal conductivity", "of": {"temperature_K": 300}, "method": {"name": "the phonons' Boltzmann equation with three-phonon, four-phonon and isotope scattering, and wave-like tunnelling between branches, on forces from r²SCAN+rVV10", "program": "The DFT code, phono3py 4.13 and FourPhonon 1.3, with our own scripts for the force constants", "known_error": "In our test of r²SCAN+rVV10 near 300 K on 14 crystals of layers or chains, and none of molecules, it was typically a factor of 1.4 from the measured value, and mostly too high."}, "notes": ["The conductivity is a mean over directions, for the perfect lattice as it is at 0 K, whether or not that survives to this temperature.", "The force constants were fitted to the forces in 124 randomly displaced supercells, with Born charges found by perturbation theory with r²SCAN.", "Across weak bonds the value is the least sure: in three layered crystals, other random supercells moved it by 11 to 24%, and the ratio of the best direction to the worst by up to 37%.", "The strongest bonds set the cubic forces' share, which says little of a loosely held atom.", "The carriers' medians are weighted by the heat that each mode carries, and that of the free path needn't be the product of the other two. These medians follow whichever modes still carry the heat, so more scattering can raise them.", "The carriers' speed along a direction is only its part that way, and the figures that name no direction are of the mean.", "Branches are counted from the lowest at each wavevector.", "The phonons' mesh has 2,025 wavevectors, and a listed mode's share of the heat is that of all its equivalent wavevectors together. The modes nearest Γ also stand for the longer waves that the mesh misses, so their shares, and those of the lowest frequencies, depend on the mesh.", "Tunnelling between branches is in the conductivity, and is left out of the shares of the heat and of the medians.", "The grains' walls are taken to scatter every phonon. The values by axis within one grain include tunnelling.", "The crystal is taken as perfectly ordered, and any mixing of its elements on one kind of site, as in a solid solution, would usually lower the conductivity, and greatly if their masses differ widely.", "Wavevectors q are in the reciprocal axes of the conventional cell.", "The remaining notes are on the crystal's structure and ground state.", "The gap in r²SCAN+rVV10 is typically 20 to 30% too narrow, by our tests."], "caution": "Some of these results are doubtful; see the notes after them.", "values": {"conductivity_W_per_m_K": 14, "conductivity_by_axis_W_per_m_K": {"a": 20, "b": 20, "c": 1.9}, "isotopically_pure_conductivity_W_per_m_K": 15, "conductivity_in_100_nm_grains_W_per_m_K": 9.1, "conductivity_by_axis_within_one_100_nm_grain_W_per_m_K": {"a": 13, "b": 13, "c": 0.84}, "frequency_below_which_heat_is_carried_in_100_nm_grains_cm-1": {"50%": 110, "90%": 227}, "percent_of_heat_by_the_lowest_three_branches_in_100_nm_grains": 76, "lattice_thermal_diffusivity_mm2_per_s": 7.4, "isochoric_heat_capacity_MJ_per_m3_K": 1.92, "heat_carriers": {"median_free_path_nm": 42, "median_speed_km_per_s": 3.4, "median_lifetime_ps": 11, "percent_of_heat_capacity_that_carries_half_the_heat": 2.9}, "heat_carriers_along_the_best_direction": {"median_speed_km_per_s": 3.0, "median_lifetime_ps": 11, "percent_of_heat_capacity_that_carries_half_the_heat": 1.9}, "heat_carriers_along_the_worst_direction": {"median_speed_km_per_s": 1.7, "median_lifetime_ps": 69, "percent_of_heat_capacity_that_carries_half_the_heat": 0.05}, "frequency_below_which_heat_is_carried_cm-1": {"50%": 87, "90%": 199}, "percent_of_heat_by_frequency_cm-1": {"0 to 50": 31, "50 to 100": 27, "100 to 150": 23, "150 to 200": 8, "200 to 250": 5, "250 to 300": 2, "over 300": 4}, "percent_of_heat_by_branch": {"1": 25, "2": 28, "3": 31, "4": 2, "5": 2, "6": 1, "7 to 18": 12}, "modes_that_carry_the_most_heat": [{"branch": 3, "at": "q = (1/15, 0, 0)", "equivalent_wavevectors": 6, "frequency_cm-1": 45, "speed_km_per_s": 6.2, "lifetime_ps": 41, "percent_of_heat": 2.9}, {"branch": 3, "at": "q = (0, 1/15, 1/3)", "equivalent_wavevectors": 6, "frequency_cm-1": 46, "speed_km_per_s": 6.1, "lifetime_ps": 46, "percent_of_heat": 2.5}, {"branch": 3, "at": "q = (1/15, 0, 1/3)", "equivalent_wavevectors": 6, "frequency_cm-1": 45, "speed_km_per_s": 6.1, "lifetime_ps": 35, "percent_of_heat": 1.9}, {"branch": 3, "at": "q = (0, 0, 1/3)", "equivalent_wavevectors": 2, "frequency_cm-1": 12, "speed_km_per_s": 3.0, "lifetime_ps": 630, "percent_of_heat": 1.7}, {"branch": 3, "at": "q = (0, 1/15, 2/3)", "equivalent_wavevectors": 6, "frequency_cm-1": 47, "speed_km_per_s": 5.9, "lifetime_ps": 44, "percent_of_heat": 1.7}, {"branch": 3, "at": "q = (0, 1/15, 1)", "equivalent_wavevectors": 6, "frequency_cm-1": 48, "speed_km_per_s": 5.7, "lifetime_ps": 38, "percent_of_heat": 1.2}, {"branch": 3, "at": "q = (1/15, 0, 2/3)", "equivalent_wavevectors": 6, "frequency_cm-1": 46, "speed_km_per_s": 5.9, "lifetime_ps": 30, "percent_of_heat": 1.2}, {"branch": 3, "at": "q = (1/15, 1/15, 1/3)", "equivalent_wavevectors": 12, "frequency_cm-1": 77, "speed_km_per_s": 5.7, "lifetime_ps": 16, "percent_of_heat": 1.1}], "heat_capacity_weighted_anharmonic_linewidth_percent_of_frequency": 0.85, "cubic_forces_at_classical_thermal_displacements_percent_of_harmonic": 12, "four_phonon_percent_of_heat_carrying_phonons_scattering": 5, "tunnelling_percent_of_conductivity": 1}, "structure": {"cell": {"a": 3.605, "c": 27.67}, "sites": [["Zr", "6c", 0, 0, 0.1193], ["N", "6c", 0, 0, 0.1976], ["Cl", "6c", 0, 0, 0.3876]], "relaxed_in": "r²SCAN+rVV10", "starting_structure": "a measured one from the Crystallography Open Database"}, "ground_state": {"method": "r²SCAN+rVV10", "program": "dft", "energy_above_hull_meV_per_atom": 0, "magnetic_order": "none"}, "notes_on_the_results": {"notes": ["The conductivity would be 6% higher without four-phonon scattering, and 3% lower in the relaxation-time approximation.", "Our own correction for the longest sound waves, which phono3py's mesh samples poorly, gives 6% of the conductivity.", "By the fitted force constants, the lowest optical mode at Γ is 126 cm⁻¹, moving the atoms mostly perpendicular to c, with 66% of its kinetic energy on Cl and 32% on Zr; and the lowest mode of the waves that double the cell, at q = (0, 0, 3/2), is 18 cm⁻¹, moving the atoms mostly perpendicular to c, with 66% of its kinetic energy on Zr, 23% on Cl and 10% on N. Under 40 cm⁻¹ the fit can be off by tens of cm⁻¹, and can hide a weak instability. A mode can be low because its atoms are heavy, so these shares needn't show which atom is held most loosely.", "A separate calculation of its harmonic spectrum, by frozen waves, found no imaginary mode at its own wavevectors.", "The remaining notes are on the crystal's structure and ground state.", "Learned potentials relaxed some other structures of this formula and put them higher, and DFT didn't calculate them, so one may still be lower."]}, "run_times": {"this_property": ["Drawing of randomly displaced supercells: 1 s on 4 vCPUs (Intel Xeon).", "r²SCAN+rVV10 single point, 126 runs: from 7 s (18 atoms, 2×2×2 k-mesh) to 17 s (30 atoms, 2×2×2 k-mesh) on 4 vCPUs (AMD EPYC), summing to 26 min.", "r²SCAN+rVV10 single point, 2 runs (30 atoms, 12 k-points): 5 to 9 s each on 16 vCPUs (AMD EPYC).", "r²SCAN DFPT permittivity and Born charges with their ground state (6 atoms, 169 k-points, further k-points of its own for the field's response): 21 s on 4 vCPUs (AMD EPYC).", "phono3py and FourPhonon, phonon Boltzmann transport with three-phonon scattering and randomly sampled four-phonon processes, after a fit of force constants to given forces (6 atoms, 2,025 three-phonon q-points): 3.8 min on 16 vCPUs (AMD EPYC).", "Together these used 2.8 vCPU-hours."]}}